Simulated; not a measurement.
{"formula": "CrOCl", "space_group": "Pmmn", "property": "relaxed structure and ground state", "method": {"name": "PBE", "program": "dft", "in_general": "The crystal is relaxed with density functional theory in a plane-wave PAW code, using PBE, a GGA functional, with spin. DFT starts from a learned potential's guess (PET-MAD or PET-OMat) where that lies near the starting structure, and from the starting structure too where the guess goes far. A few collinear magnetic orders are tried wherever a moment survives, and the relaxation keeps the starting symmetry unless such an order lowers it. All this is at 0 K, for perfectly ordered crystals, without zero-point energy, spin–orbit coupling, a Hubbard U or long-range dispersion forces."}, "caution": "Some of these results are doubtful; see the notes after them.", "structure": {"origin_choice": 2, "cell": {"a": 3.186, "b": 3.888, "c": 8.83}, "sites": [["Cr", "2a", 0.25, 0.25, 0.096], ["O", "2b", 0.25, 0.75, 0.0482], ["Cl", "2b", 0.25, 0.75, 0.7115]], "relaxed_in": "PBE", "starting_structure": "a calculated one from the Materials Project", "before_relaxation": {"space_group": "Pmmn", "origin_choice": 2, "cell": {"a": 3.19, "b": 3.867, "c": 7.952}, "sites": [["Cr", "2a", 0.25, 0.25, 0.106], ["O", "2b", 0.25, 0.75, 0.0522], ["Cl", "2b", 0.25, 0.75, 0.6814]]}}, "values": {"volume_Å3_per_atom": 18.23, "density_g_per_cm3": 3.14, "formation_energy_eV_per_atom": -1.601, "band_gap_eV": 1.23, "least_direct_gap_eV": 1.28, "magnetic_order": "antiferromagnetic", "net_spin_moment_μB_per_formula_unit": 0.0, "largest_atomic_spin_moment_μB": 2.37}, "notes_on_the_results": {"notes": ["Relaxed CrOCl: space group Pmmn, 6 atoms in the primitive cell, 18.23 Å³ per atom, 3.14 g/cm³", "Neighbours: Cr has 4 O (2 at 1.99 and 2 at 2.04 Å) and 2 Cl at 2.33 Å [CrO₄Cl₂ octahedron, angles 82 to 103°]. O has 4 Cr (2 at 1.99 and 2 at 2.04 Å). Cl has 2 Cr at 2.33 Å (86° apart). The shortest Cr–Cr distance is 3.03 Å.", "The strongest bonds, judged by their lengths, form layers, and the shortest contact between those is Cl–Cl at 4.50 Å.", "Formation energy: −1.601 eV per atom, from antiferromagnetic bcc Cr (space group Im-3m), O₂ molecules and Cl₂ molecules.", "Magnetism: antiferromagnetic, with no net moment. Spins are opposed in half of the Cr–Cr pairs at 3.03 Å and in all at 3.19 Å. The spins form alternating (102) layers, 2.6 Å apart. The pairs that O bridges at over 140° are Cr–O–Cr at 3.89 Å (156°), all parallel. The moments within atomic spheres, whose radii are about 0.4 of each atom's shortest bond and so grow with it, are Cr ±2.37 μB.", "This is the lowest state found from 16 collinear starts. On the structure relaxed from parallel spins, rougher runs with fewer k-points give the states these energies in meV per Cr, by the share of Cr–Cr pairs that are opposed: 1/4 at 3.04 Å, none at 3.88 Å and 1/4 at 7.54 Å, −2.3; this order (half at 3.04 Å, none at 3.88 Å and half at 7.54 Å), −1.6; parallel, 0; none at 3.04 Å, none at 3.88 Å and all at 7.54 Å, 0.0; half at 3.04 Å, all at 3.88 Å and half at 7.54 Å, +28. With each relaxed and with the full k-points, this state lies 5.1 meV per Cr below parallel spins. The order that is lowest in the list ends 0.8 meV per Cr above this one. The list leaves out further states, from +5.2 up.", "By our own fit to the orders' energies, the couplings compete. So a non-collinear order, which this search leaves out, is likely to be lower.", "This order shifts atoms by up to 0.01 Å, which is averaged out in the structure above.", "Band gap (PBE): 1.23 eV, indirect. The least direct gap is 1.28 eV. That is in the zone of the magnetic cell, which is twice as large as the crystal's primitive cell and folds its bands."]}, "run_times": {"this_calculation": ["PBE single point, 24 runs: from 3 s (6 atoms, 80 k-points, spin-polarised) to 9 s (24 atoms, 36 k-points, spin-polarised, light settings) on 4 vCPUs (AMD EPYC), summing to 2.1 min.", "PBE relaxation, 4 runs (6 atoms, spin-polarised): from 8 s (336 k-points, 2 steps) to 12 s (180 k-points, 9 steps) on 4 vCPUs (AMD EPYC), summing to 40 s.", "PBE relaxation, 6 runs (spin-polarised): from 4 s (12 atoms, 48 k-points, 3 steps) to 14 s (24 atoms, 48 k-points, 6 steps) on 16 vCPUs (AMD EPYC), summing to 44 s.", "PBE single point with band energies, 3 runs (12 atoms, 168 k-points, spin-polarised): from 5 s (bands at 20 k-points) to 9 s (bands at 36 k-points) on 16 vCPUs, summing to 21 s.", "Together these used 28 vCPU-minutes."]}}